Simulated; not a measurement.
{"formula": "Pa2Ni3ZnGe4", "space_group": "P-4m2", "property": "relaxed structure and formation energy", "method": {"name": "r²SCAN", "program": "dft", "known_error": "On compounds of Pa to Cm in our tests, with or without rVV10, it missed over 50 measured formation enthalpies by 0.07 to 0.08 eV per atom and 147 volumes by 2.2% on average. Its competing phases and elements may have used any of our builds. Put on one zero, their energies agreed within 0.13 meV per atom in nine of ten, but about one magnetic run in fifty ended in another state."}, "notes": ["A learned potential took the relaxation's first steps, and DFT finished it. No distortion of lower symmetry was looked for, except any that an order of spins or orbitals brings, so the crystal may be unstable against one.", "The values with spin–orbit coupling rest on a further run, with no atom moved. All the others leave it out. With Pa to Cm we haven't tested the coupling's effect on the formation energy against measurement, and it can differ much between functionals and between programs.", "The hull is built from a list of measured and predicted phases of these elements, in the same method. Most of those were relaxed by a learned potential and then loosely by DFT, which in a few left the potential's cell as it was.", "In our tests the cohesive energies of 22 transition metals missed by 0.4 eV per atom on average, and a compound carries its elements' errors in proportion.", "In our tests the cohesive energies of Th to Cm missed by up to 1 eV per atom.", "The states at the Fermi level are averaged over about 0.1 eV.", "A label such as Ni1 counts that element's sites, in the structure's order.", "Our list of phases has no other structure of this formula, so none was compared.", "Few compounds of Pa have been made, so a missing competing phase is likelier than usual.", "Protactinium has no stable isotope, so this crystal is radioactive.", "DFT can miss strong correlation in the 5f bands of protactinium, so the real states at the Fermi level may be quite different."], "structure": {"cell": {"a": 4.126, "c": 9.498}, "sites": [["Pa", "2g", 0, 0.5, 0.2531], ["Ni", "1a", 0, 0, 0], ["Ni", "2g", 0, 0.5, 0.6192], ["Zn", "1b", 0.5, 0.5, 0], ["Ge", "1c", 0.5, 0.5, 0.5], ["Ge", "1d", 0, 0, 0.5], ["Ge", "2g", 0, 0.5, 0.8605]], "relaxed_in": "r²SCAN", "before_relaxation": {"source": "a calculated one from the Alexandria database", "space_group": "P-4m2", "cell": {"a": 4.147, "c": 9.623}, "sites": [["Pa", "2g", 0, 0.5, 0.2536], ["Ni", "1a", 0, 0, 0], ["Ni", "2g", 0, 0.5, 0.6199], ["Zn", "1b", 0.5, 0.5, 0], ["Ge", "1c", 0.5, 0.5, 0.5], ["Ge", "1d", 0, 0, 0.5], ["Ge", "2g", 0, 0.5, 0.8592]]}}, "values": {"formation_energy_eV_per_atom": -0.53, "energy_above_hull_meV_per_atom": 16, "cohesive_energy_eV_per_atom": 4.9, "band_gap_eV": 0.0, "states_at_fermi_level_per_eV_per_atom": 0.44, "unenhanced_sommerfeld_coefficient_mJ_per_K2_per_mol_of_atoms": 1.03, "density_g_per_cm3": 10.21, "volume_Å3_per_atom": 16.17, "magnetic_order": "none", "formation_energy_with_spin_orbit_eV_per_atom": -0.539, "band_gap_with_spin_orbit_eV": 0.0, "states_at_fermi_level_with_spin_orbit_per_eV_per_atom": 0.45, "dimensions_of_bonding": 3, "is_polar": false, "nearest_neighbours_Å": {"Ni–Ge": 2.29, "Zn–Ge": 2.45, "Pa–Ge": 3.11}, "neighbours": {"Pa": "8 Ge (4 at 3.11 and 4 at 3.12 Å), 6 Ni (4 at 3.16 and 2 at 3.17 Å) and 2 Zn at 3.17 Å [1 more Ge at 3.73 Å]", "Ni1": "4 Ge at 2.45 Å, 4 Zn at 2.92 Å and 4 Pa at 3.17 Å", "Ni2": "5 Ge (1 at 2.29 and 4 at 2.35 Å) and 4 Pa at 3.16 Å", "Zn": "4 Ge at 2.45 Å, 4 Ni at 2.92 Å and 4 Pa at 3.17 Å", "Ge1 and Ge2": "4 Ni at 2.35 Å, 4 Ge at 2.92 Å and 4 Pa at 3.12 Å", "Ge3": "3 Ni (1 at 2.29 and 2 at 2.45 Å), 2 Zn at 2.45 Å and 4 Pa at 3.11 Å [1 more Pa at 3.73 Å]"}, "shortest_distances_of_other_pairs_Å": {"Ni–Ni": 3.69}, "lowest_mixture_of_other_formulas": [{"formula": "PaNi2Ge2", "space_group": "P4/nmm", "share_of_atoms": 0.578, "formation_energy_eV_per_atom": -0.617, "structure_is_from": "Alexandria"}, {"formula": "Pa3Ni3Ge4", "space_group": "I-43d", "share_of_atoms": 0.169, "formation_energy_eV_per_atom": -0.679, "structure_is_from": "Alexandria"}, {"formula": "PaGe3", "space_group": "Pm-3m", "share_of_atoms": 0.135, "formation_energy_eV_per_atom": -0.409, "structure_is_from": "the Materials Project"}, {"formula": "Ni2Zn11", "space_group": "I-43m", "share_of_atoms": 0.118, "formation_energy_eV_per_atom": -0.168, "structure_is_from": "the Materials Project"}], "energy_above_that_mixture_meV_per_atom": 16}, "notes_on_the_results": {"notes": ["The formation energy is relative to tetragonal Pa, ferromagnetic fcc Ni, hcp Zn and diamond Ge.", "No lower state came from starting with parallel or opposed spins."]}, "run_times": {"relaxation_and_ground_state": ["The learned potential PET-OMat, first guess at the structure, which DFT may not use (10 atoms): 9 s on 4 vCPUs (AMD EPYC).", "r²SCAN single point, 10 runs: from 8 s (10 atoms, 196 k-points, light settings) to 45 s (20 atoms, 98 k-points, spin-polarised, light settings) on 4 vCPUs (AMD EPYC), summing to 3.6 min.", "r²SCAN single point, 2 runs (20 atoms, 108 k-points, spin-polarised, light settings): 28 to 38 s each on 16 vCPUs (AMD EPYC).", "r²SCAN relaxation (10 atoms, 256 k-points, 5 steps): 11 s on 16 vCPUs (AMD EPYC).", "r²SCAN single point with band energies (10 atoms, 294 k-points, bands at 144 k-points): 12 s on 16 vCPUs (AMD EPYC).", "r²SCAN single point with density of states (10 atoms, 147 k-points, 1,176-point k-mesh for the density of states): 22 s on 4 vCPUs (AMD EPYC).", "r²SCAN+SOC single point with density of states (10 atoms, 147 k-points, 1,176-point k-mesh for the density of states): 34 s on 16 vCPUs (AMD EPYC).", "Together these used 49 vCPU-minutes."]}}